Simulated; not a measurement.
{"formula": "AgNiFeF6", "space_group": "P-31c", "property": "band gap", "method": {"name": "HSE06, without phonons or spin–orbit coupling", "program": "dft", "known_error": "In our tests on 44 magnetic insulators of 3d metals, HSE06 missed the measured gap, mostly an edge of absorption, by 0.7 eV on average, and was usually too wide."}, "notes": ["HSE06's band edges were sought on its k-mesh, at points where the ground state's bands lie at or near their edges, and where its own levels pointed to a narrower gap. So a place that symmetry doesn't fix is usually taken from those bands, and is only rough.", "Excitations within a partly filled d shell can absorb light far below this gap.", "Coordinates of k are in the reciprocal axes of the conventional cell.", "The remaining notes are on the crystal's structure and ground state.", "r²SCAN+U can choose the wrong magnetic order, or give one to a crystal that really has none."], "caution": "The crystal's structure or ground state is in some doubt; see the notes after the results.", "structure": {"cell": {"a": 5.275, "c": 10.195}, "sites": [["Ag", "2b", 0, 0, 0], ["Ni", "2c", "1/3", "2/3", 0.25], ["Fe", "2d", "2/3", "1/3", 0.25], ["F", "12i", 0.0086, 0.3745, 0.6457]], "relaxed_in": "r²SCAN+U (U = 2.4 eV on Ni and 2.5 eV on Fe)", "starting_structure": "a calculated one from the Alexandria database"}, "values": {"band_gap_eV": 3.22, "gap_type": "indirect", "valence_top_at": "near k = (0.34, 0.32, 0.27)", "conduction_bottom_at": "Γ", "least_direct_gap_eV": 3.26, "least_direct_gap_at": "near k = (0, 0, 0.14)", "sizes_of_the_largest_moments_within_atomic_spheres_μB": {"Fe": 4.12, "Ni": 1.76}}, "ground_state": {"method": "r²SCAN+U", "program": "dft", "energy_above_hull_meV_per_atom": 34, "band_gap_eV": 1.83, "magnetic_order": "antiferromagnetic", "kind_of_order_is_decided_in_this_method": false}, "notes_on_the_results": {"notes": ["The remaining notes are on the crystal's structure and ground state.", "The magnetic order is undecided, since the lowest states are too close to rank with confidence."]}, "run_times": {"this_property": ["HSE06 single point with band energies (18 atoms, 32 k-points, bands at 3 k-points, spin-polarised): 1.7 min on 16 vCPUs (AMD EPYC)."]}}